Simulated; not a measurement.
{"formula": "La4N2S3", "space_group": "C2/m", "property": "effective masses", "method": {"name": "r²SCAN+rVV10 without spin–orbit coupling or phonons, as the bare bands' conductivity masses, averaged over each edge's carriers at 300 K", "program": "The DFT code and BoltzTraP2 26.3.1", "known_error": "In our tests against HSE06 with spin–orbit coupling, r²SCAN's mean masses were 8% off for the electrons of 12 semiconductors and 13% off for the holes of nine, which were mostly too light."}, "notes": ["A carrier's mass is the harmonic mean over directions.", "The distance to the next band is the least at one k-point, among the states within 0.1 eV of the edge.", "Coordinates of k are in the reciprocal axes of the conventional cell.", "The remaining notes are on the crystal's structure and ground state.", "The gap in r²SCAN+rVV10 is typically 20 to 30% too narrow, by our tests."], "caution": "The crystal's structure or ground state is in some doubt; see the notes after the results.", "structure": {"cell": {"a": 13.697, "b": 4.08, "c": 10.652, "beta": 131.17}, "sites": [["La", "4i", 0.2555, 0, 0.3609], ["La", "4i", 0.4365, 0, 0.1384], ["N", "4i", 0.349, 0, 0.6434], ["S", "2a", 0, 0, 0], ["S", "4i", 0.1597, 0, 0.7729]], "relaxed_in": "r²SCAN+rVV10", "starting_structure": "a calculated one from the Open Quantum Materials Database"}, "values": {"electron_mass_mₑ": 1.1, "electron_masses_by_direction_mₑ": {"along b": 0.53, "at 8° from a": 1.5, "at 8° from the normal to the ab plane": 5.5}, "electron_density_of_states_mass_mₑ": 1.5, "effective_density_of_conduction_states_at_300_K_per_cm3": 4.7e+19, "conduction_bottom_at": "zone-boundary point k = (1, 0, −1)", "distance_to_the_next_conduction_band_eV": 1.0, "hole_mass_mₑ": 1.7, "hole_masses_by_direction_mₑ": {"at 10° from the normal to the ab plane": 0.89, "along b": 1.8, "at 10° from a": 8.7}, "hole_density_of_states_mass_mₑ": 2.2, "effective_density_of_valence_states_at_300_K_per_cm3": 8.2e+19, "valence_top_at": "zone-boundary point k = (1, 0, −0.5)", "distance_to_the_next_valence_band_eV": 0.53}, "ground_state": {"method": "r²SCAN+rVV10", "program": "dft", "energy_above_hull_meV_per_atom": 15, "magnetic_order": "none"}, "notes_on_the_results": {"notes": ["The remaining notes are on the crystal's structure and ground state.", "The crystal lies 15 meV per atom above another structure of this formula, one from the Materials Project in space group Pnnm."]}, "run_times": {"this_property": ["r²SCAN+rVV10 single point with band energies, 5 runs (9 atoms, 48 k-points): from 10 s (bands at 69 k-points) to 38 s (bands at 320 k-points) on 16 vCPUs, summing to 83 s.", "BoltzTraP2, band interpolation and Boltzmann transport (9 atoms, 3 bands, 586 irreducible k-points): 5 s on 4 vCPUs (Intel Xeon).", "Together these used 22 vCPU-minutes."]}}